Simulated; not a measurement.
{"formula": "MnHfCl6", "space_group": "R-3", "property": "magnetic ordering temperature, exchange couplings and magnons", "method": {"name": "r²SCAN+U+rVV10 (U = 1.7 eV on Mn) fit to collinear orders' energies, with a classical Monte Carlo", "program": "The DFT code and UppASD 6.0.2", "known_error": "On oxides and fluorides with a U it was mostly too low, and came within a quarter of the measured ordering temperature for 7 of 9 in our first test but only 1 of 11 in a second, where it gave 0.1 to 2 times the measured one, and it was far too high for a ferromagnetic iodide."}, "notes": ["The couplings are from the energies of collinear orders, with the relaxed crystal held. 12 runs were made, in cells of up to 32 atoms. The k-meshes have 12 to 32 points.", "The Curie–Weiss temperature is much rougher than an ordering temperature, and can have the wrong sign where couplings compete.", "A coupling's neighbours are the number of such pairs that an atom of its first site has, on average.", "With the same couplings, quantum spins S would have mean-field and Curie–Weiss temperatures (S + 1)/S times as large as these classical ones.", "With a U the couplings and magnons may still be too strong. Classical spins order too low, which can hide that in the temperature.", "The values leave out spin–orbit coupling.", "The remaining notes are on the crystal's structure and ground state.", "In our tests on five chlorides and bromides, the gap in r²SCAN with a U was up to 1.5 eV too narrow.", "r²SCAN+U+rVV10 can choose the wrong magnetic order, or give one to a crystal that really has none."], "caution": "Some of these results are doubtful; see the notes after them.", "structure": {"cell": {"a": 6.195, "c": 17.097}, "sites": [["Mn", "3a", 0, 0, 0], ["Hf", "3b", 0, 0, 0.5], ["Cl", "18f", 0.0083, 0.3429, 0.2489]], "relaxed_in": "r²SCAN+U+rVV10 (U = 1.7 eV on Mn)", "starting_structure": "a calculated one from the Alexandria database"}, "values": {"neel_temperature_K": 4.1, "mean_field_temperature_K": 5.1, "curie_weiss_temperature_K": -9.8, "model_keeps_the_order": true, "magnon_bandwidth_meV": 0.77, "mean_spins_with_what_they_induce_μB": {"Mn": 5.0}, "chief_couplings": [{"pair": "Mn–Mn", "distance_Å": 6.19, "neighbours": 6, "spins": "parallel", "J_meV": -0.1}, {"pair": "Mn–Mn", "distance_Å": 6.73, "neighbours": 6, "spins": "opposed", "J_meV": -0.15}, {"pair": "Mn–Mn", "distance_Å": 9.15, "neighbours": 6, "spins": "opposed", "J_meV": -0.17}]}, "ground_state": {"method": "r²SCAN+U+rVV10", "program": "dft", "energy_above_hull_meV_per_atom": 28, "magnetic_order": "antiferromagnetic"}, "notes_on_the_results": {"notes": ["They are fitted to E = −Σ J e·e over pairs of unit vectors, so a positive J favours parallel spins. There are 3 couplings, out to 9.1 Å, which take in those of longer bonds. The fit misses the energies by 0.01 meV per spin, where those energies span 1.9 meV per spin.", "All of one atom's couplings add up to: Mn +1.33 meV. In such a sum each counts as positive where it favours this order. In the model, parallel spins lie 1.9 meV per spin above this order, with the structure held.", "In the model this order is stable against every small turn, so no spiral, canting or other order lies lower.", "The order's stiffness depends on distant couplings, which stand in for all longer ones, so the Monte Carlo's figure is rough. Couplings that oppose this order cancel 31% of those that favour it. The Monte Carlo's figure is sensitive to errors in that share.", "The magnons are from linear spin-wave theory without anisotropy, and long waves travel at 0.67 km/s in the fastest direction and 0.38 in the slowest. But the long waves depend too much on distant couplings for that to be given as a value.", "The remaining notes are on the crystal's structure and ground state.", "The crystal lies 28 meV per atom above another structure of this formula, one built by analogy with a form of FeHfCl₆, in space group P-31c."]}, "run_times": {"this_property": ["r²SCAN+U+rVV10 single point, 2 runs (16 atoms, 32 k-points, spin-polarised): 14 to 16 s each on 4 vCPUs (Intel Xeon).", "r²SCAN+U+rVV10 single point, 10 runs (spin-polarised): from 9 s (16 atoms, 24 k-points) to 37 s (32 atoms, 12 k-points) on 16 vCPUs (Intel Xeon), summing to 3.4 min.", "UppASD, classical Heisenberg Monte Carlo temperature scan with the model's ground state and spin waves (2 spins and 18 couplings per cell, supercells of some thousands of spins): 17 s on 16 vCPUs (AMD EPYC).", "Together these used 60 vCPU-minutes."]}}